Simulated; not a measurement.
{"formula": "BeSiN2", "space_group": "Pna2_1", "property": "the thermal expansion, the Grüneisen parameter, and the volume and bulk modulus when warm", "method": {"name": "quasi-harmonic phonons, starting from the crystal as relaxed in r²SCAN", "program": "The DFT code; the learned potential PET-OMAD; the learned potential PET-MAD; the learned potential PET-OMat", "settings": {"functional": "PBEsol", "axes": false}, "run_in": "PBEsol", "by_quantity": ["bulk modulus: PBEsol, Reuss's bound at 300 K, on the crystal relaxed again in that", "Grüneisen parameter: PBEsol, quasi-harmonic to first order, at 300 K, on the crystal relaxed again in that", "heat capacity: PBEsol, quasi-harmonic to first order, at constant pressure, with the electrons' part, if any, at 300 K, on the crystal relaxed again in that", "linear thermal expansion: PBEsol, quasi-harmonic to first order, at 300 K, on the crystal relaxed again in that; a mean over directions", "mean linear thermal expansion: PBEsol, quasi-harmonic to first order, on the crystal relaxed again in that; a mean over directions"], "in_general": "Phonons at a few wavevectors are calculated with the crystal pulled and pushed, after relaxing it in the chosen functional. Grüneisen's relation gives the expansion, at the volume of 0 K. Further anharmonicity and magnetic disorder are left out. For 50 simple crystals at 300 K, PBEsol and r²SCAN were typically 5–10% off measurement, and one time in ten a quarter off (Adachi, 2009; Corruccini and Gniewek, 1961; others). The DFT code gives the forces and stresses. Our own scripts take the compliance and the phonons by finite differences, and sum over the modes. Learned potentials, on structures that they relaxed, usually guide the choice of wavevectors and swelling.", "caveats": ["Learned potentials only chose its wavevectors and screened its stability.", "This first-order formula was chosen here over the full quasi-harmonic one because it matched measured expansions better, and this crystal may have been among those compared."]}, "caution": "Some of these results are doubtful; see the notes after them.", "structure": {"cell": {"a": 4.971, "b": 5.741, "c": 4.673}, "sites": [["Be", "4a", 0.083, 0.1253, 0], ["Si", "4a", 0.0851, 0.6251, -0.0003], ["N", "4a", 0.0847, 0.1281, 0.3795], ["N", "4a", 0.0791, 0.6221, 0.374]], "relaxed_in": "r²SCAN", "starting_structure": "a measured one from the Crystallography Open Database"}, "values": {"mean_linear_thermal_expansion_at_300_K_by_PBEsol_in_10⁻⁶/K": 3.5, "mean_linear_thermal_expansion_from_300_to_1000_K_by_PBEsol_in_10⁻⁶/K": 6.0, "mean_Grüneisen_parameter_at_300_K_by_PBEsol": 0.91, "thermal_pressure_coefficient_at_300_K_by_PBEsol_in_MPa/K": 2.35, "Reuss_bulk_modulus_at_300_K_by_PBEsol_in_GPa": "220.1 (and 228.4 at 0 K without vibrations)", "heat_capacity_at_constant_pressure_at_300_K_by_PBEsol_in_J/(K·mol_of_atoms)": 13.1, "volume_at_300_K_with_vibrations_by_PBEsol_in_Å³_per_atom": "8.44 (and 8.34 without them)", "mean_linear_thermal_expansion_at_300_K_in_the_full_quasi-harmonic_approximation_by_PBEsol_in_10⁻⁶/K": 3.6, "share_of_the_positive_part_of_the_expansion_at_300_K_that_modes_with_a_negative_Grüneisen_parameter_cancel_by_PBEsol_in_%": 0}, "notes_on_the_results": {"notes": ["Thermal expansion, quasi-harmonic to first order, in the DFT code with PBEsol, after relaxing the crystal again in that method, to 8.34 Å³ per atom. The phonons are frozen waves at one special wavevector, in a supercell of 32 atoms, with the crystal pulled and pushed by up to 0.8%. The wavevectors were chosen by the learned potentials PET-OMAD and PET-MAD, which give 3.2 and 3.9 × 10⁻⁶/K for the mean coefficient, on structures that the potentials relaxed and DFT didn't. In our tests such a set typically missed a denser one's mean coefficient by 1%, and one time in ten by 4%.", "At 300 K the mean linear coefficient is 3.5 × 10⁻⁶/K. The mean coefficient is 0.2 at 100 K, 1.8 at 200 K, 4.8 at 400 K, 5.6 at 500 K, 6.4 at 700 K, 7.0 at 1000 K and 7.2 at 1300 K, and averages 6.0 from 300 to 1000 K. The modes and the stiffness are kept as at 0 K, so a real crystal's coefficient usually rises further when hot.", "At 300 K the coefficient is the mean Grüneisen parameter, 0.91, times the heat capacity, 2.57 J/(K cm³), over three times the bulk modulus, 220.9 GPa by Reuss's bound, all at the volume that zero-point motion gives at 0 K. The first two multiply to the thermal pressure coefficient, by which the pressure rises at fixed volume: 2.35 MPa/K. The full quasi-harmonic approximation, which lets the crystal soften as it swells and here, as a simplification, takes each frequency as a straight line in the strain, gives 3.6 × 10⁻⁶/K, and in insulators tends to overshoot.", "The lowest third of the modes, at 375 cm⁻¹ on average and with 42% of their kinetic energy on N, have a Grüneisen parameter of 0.50, and add 1.0 × 10⁻⁶/K to the mean coefficient. For the middle third (622 cm⁻¹, 50% on Be) those are 1.42 and 1.8, and for the highest (839 cm⁻¹, 72% on N) 1.10 and 0.8. In our test, a finer set of wavevectors typically moved such a parameter by under 0.1, but by up to 0.4, and a frequency by up to 6%. No mode at these wavevectors has a negative Grüneisen parameter.", "Zero-point motion changes the static crystal's volume by +1.07%, and warming to 300 K by a further +0.11%, which makes 8.44 Å³ per atom. That takes the bulk modulus from the static crystal's 228.4 GPa to 220.1. The heat capacity at 300 K is 13.1 J/(K·mol of atoms) at constant volume, and 13.1 at constant pressure.", "The calculated modes' frequencies follow, in cm⁻¹ at the volume of 0 K, with each one's Grüneisen parameter under an even pressure in brackets. At q = (1/2, 1/2, 0): 2 × 255 (0.39), 2 × 264 (0.52), 2 × 323 (0.24), 2 × 344 (0.40), 2 × 406 (0.97), 2 × 422 (0.37), 2 × 485 (0.43), 2 × 502 (0.81), 2 × 548 (0.47), 2 × 555 (0.45), 2 × 624 (2.38), 2 × 625 (1.99), 2 × 635 (1.52), 2 × 650 (1.70), 2 × 659 (1.71), 2 × 682 (1.50), 2 × 725 (1.42), 2 × 746 (1.23), 2 × 783 (1.23), 2 × 802 (0.93), 2 × 861 (0.99), 2 × 874 (1.05), 2 × 942 (0.85), 2 × 983 (0.85). Here q is in the reciprocal axes of the conventional cell.", "In DFT the crystal is stable at the wavevectors that were calculated, near the volume that zero-point motion gives it, and hasn't been tested elsewhere. It is stable throughout the zone in the learned potentials PET-OMAD, PET-MAD and PET-OMat, on structures that the potentials relaxed and DFT didn't. Left out are defects, melting and other changes of phase, and any anharmonicity beyond the modes' shift with strain."], "on_the_method": {"caveats": ["The wavevectors were chosen by the learned potentials PET-OMAD and PET-MAD, which give 3.2 and 3.9 × 10⁻⁶/K for the mean coefficient, on structures that the potentials relaxed and DFT didn't. In our tests such a set typically missed a denser one's mean coefficient by 1%, and one time in ten by 4%.", "For the middle third (622 cm⁻¹, 50% on Be) those are 1.42 and 1.8, and for the highest (839 cm⁻¹, 72% on N) 1.10 and 0.8. In our test, a finer set of wavevectors typically moved such a parameter by under 0.1, but by up to 0.4, and a frequency by up to 6%."]}}, "run_times": {"this_calculation": ["PBEsol single point, 58 runs: from 8 s (16 atoms, 160 k-points) to 25 s (32 atoms, 36 k-points) on 4 vCPUs (AMD EPYC), summing to 14 min.", "PBEsol relaxation (16 atoms, 72 k-points, 5 steps): 14 s on 4 vCPUs (AMD EPYC).", "The learned potential PET-OMAD, relaxation, and quasi-harmonic phonons in supercells (16-atom unit cell): 2.9 min on 4 vCPUs (AMD EPYC).", "The learned potential PET-MAD, relaxation, and quasi-harmonic phonons in supercells (16-atom unit cell): 3.6 min on 4 vCPUs (AMD EPYC).", "The learned potential PET-OMat, relaxation, and quasi-harmonic phonons in supercells (16-atom unit cell): 2.9 min on 4 vCPUs (AMD EPYC).", "Together these used 93 vCPU-minutes."]}}